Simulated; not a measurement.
{"formula": "Ca2LaAu3", "space_group": "Cmmm", "property": "relaxed structure and formation energy", "method": {"name": "r²SCAN", "program": "our DFT code", "known_error": "On alloys and other crystals with few anions or none in our tests, it missed measured formation enthalpies by 0.05 eV per atom and volumes by 1.5% on average. Its competing phases and elements may have used any of our builds. Put on one zero, their energies agreed within 0.13 meV per atom in nine of ten, but about one magnetic run in fifty ended in another state."}, "notes": ["A learned potential took the relaxation's first steps, and DFT finished it. No distortion of lower symmetry was looked for, except any that an order of spins or orbitals brings, so the crystal may be unstable against one.", "The values with spin–orbit coupling rest on a further run, with no atom moved. All the others leave it out. In our tests on six compounds, our DFT code and VASP differed by 0.01 eV per atom on average in the coupling's effect on the formation energy.", "The hull is built from a list of measured and predicted phases of these elements, in the same method. Most of those were relaxed by a learned potential and then loosely by DFT, which in a few left the potential's cell as it was.", "In our tests the cohesive energies of 22 transition metals missed by 0.4 eV per atom on average, and a compound carries its elements' errors in proportion.", "The states at the Fermi level are averaged over about 0.1 eV.", "A label such as Au1 counts that element's sites, in the structure's order.", "The formation energy is relative to fcc Ca, double hcp La and fcc Au.", "Our list of phases has no other structure of this formula, so none was compared."], "values": {"formation_energy_eV_per_atom": -0.837, "energy_above_hull_meV_per_atom": 36, "cohesive_energy_eV_per_atom": 3.9, "band_gap_eV": 0.0, "states_at_fermi_level_per_eV_per_atom": 0.59, "unenhanced_sommerfeld_coefficient_mJ_per_K2_per_mol_of_atoms": 1.4, "density_g_per_cm3": 9.1, "volume_Å3_per_atom": 24.63, "magnetic_order": "none", "formation_energy_with_spin_orbit_eV_per_atom": -0.847, "band_gap_with_spin_orbit_eV": 0.0, "states_at_fermi_level_with_spin_orbit_per_eV_per_atom": 0.59, "dimensions_of_bonding": 3, "is_polar": false, "nearest_neighbours_Å": {"Ca–Au": 3.14, "La–Au": 3.17}, "neighbours": {"Ca": "8 Au (2 at 3.14, 4 at 3.18 and 2 at 3.22 Å), 4 Ca (2 at 3.59 and 2 at 3.67 Å) and 2 La at 3.71 Å", "La": "8 Au (4 at 3.17 and 4 at 3.18 Å), 2 La at 3.67 Å and 4 Ca at 3.71 Å", "Au1": "4 La at 3.18 Å and 4 Ca at 3.22 Å", "Au2": "6 Ca (2 at 3.14 and 4 at 3.18 Å) and 2 La at 3.17 Å"}, "shortest_distances_of_other_pairs_Å": {"Au–Au": 3.66}, "lowest_mixture_of_other_formulas": [{"formula": "CaLaAu2", "space_group": "P2_1/m", "share_of_atoms": 0.667, "formation_energy_eV_per_atom": -0.883, "structure_is_by_analogy": true}, {"formula": "CaAu", "space_group": "P2_1/m", "share_of_atoms": 0.333, "formation_energy_eV_per_atom": -0.853, "structure_is_by_analogy": true}], "energy_above_that_mixture_meV_per_atom": 36}, "structure": {"cell": {"a": 5.185, "b": 15.549, "c": 3.665}, "sites": [["Ca", "4i", 0, 0.3298, 0], ["La", "2a", 0, 0, 0], ["Au", "2c", 0.5, 0, 0.5], ["Au", "4j", 0, 0.1661, 0.5]], "relaxed_in": "r²SCAN", "before_relaxation": {"source": "a calculated one from the Alexandria database", "space_group": "Cmmm", "cell": {"a": 5.213, "b": 15.663, "c": 3.699}, "sites": [["Ca", "4i", 0, 0.33, 0], ["La", "2a", 0, 0, 0], ["Au", "2c", 0.5, 0, 0.5], ["Au", "4j", 0, 0.1656, 0.5]]}}, "notes_on_the_results": {"notes": ["The relaxed crystal is itself among the listed phases, one from Alexandria.", "No lower state came from starting with parallel spins."]}, "run_times": {"relaxation_and_ground_state": ["The learned potential PET-MAD, first guess at the structure, which DFT may not use (6 atoms): 15 s on 4 vCPUs (Intel Xeon).", "Our DFT code, r²SCAN single point, 5 runs (6 atoms): from 8 s (240 k-points, light settings) to 19 s (640 k-points) on 4 vCPUs (AMD EPYC), summing to 65 s.", "Our DFT code, r²SCAN relaxation (6 atoms, 240 k-points, 4 steps): 17 s on 4 vCPUs (AMD EPYC).", "Our DFT code, r²SCAN single point with band energies (6 atoms, 288 k-points, bands at 236 k-points): 10 s on 16 vCPUs (AMD EPYC).", "Our DFT code, r²SCAN single point with density of states (6 atoms, 140 k-points, 1,120-point k-mesh for the density of states): 25 s on 4 vCPUs (AMD EPYC).", "Our DFT code, r²SCAN+SOC single point with density of states (6 atoms, 140 k-points, 1,120-point k-mesh for the density of states): 25 s on 16 vCPUs (AMD EPYC).", "Together these used 17 vCPU-minutes."]}}